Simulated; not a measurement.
{"formula": "ZnScCrO4", "space_group": "Imma", "property": "magnetocrystalline anisotropy and orbital moments", "method": {"name": "r²SCAN with spin–orbit coupling, in the projected form, by second variation, without the spins' canting", "program": "dft", "known_error": "On insulators with first-row d³ or high-spin d⁵ ions in our tests, it missed the measured anisotropy by up to 0.35 meV per magnetic atom. On eight of those in the DFT code, second variation missed by up to 0.13 meV, which was half of that crystal's measured value, and gave the wrong sign for one with a tiny anisotropy. r²SCAN has no unique form for spins that can tilt. On 60 random magnets with small cells, in the DFT code but with older PAW data and coarser k-meshes, the spin–orbit part in its multicollinear form, which we trust less, differed from the projected form's by a median of 21%, and had the other sign for 6."}, "notes": ["Spin–orbit coupling is added to the collinear state by second variation. In r²SCAN the spin moments within atomic spheres are Cr ±2.40 μB. This calculation leaves out the U, so its moments and gap differ from the ground state's. Without spin–orbit coupling, and on a rough k-mesh, the gap is about 2.8 eV.", "The anisotropy is for 0 K, and includes the dipolar energy. We haven't tested the orbital moments against measurements.", "The remaining notes are on the crystal's structure and ground state.", "In our tests on oxides, the gap in r²SCAN with a U missed measured ones by 0.5 eV on average, and was about as often too wide as too narrow.", "r²SCAN+U can choose the wrong magnetic order, or give one to a crystal that really has none."], "caution": "Some of these results are doubtful; see the notes after them.", "values": {"anisotropy_constant_MJ_per_m3": 0.016, "anisotropy_energy_meV_per_magnetic_atom": 0.0076, "easy_axis": "b", "hard_axis": "a", "direction_is_clear_of_the_known_error": false, "orbital_moments_μB": {"spins along b": {"Cr": -0.024}, "spins along c": {"Cr": -0.024}}}, "structure": {"cell": {"a": 5.943, "b": 6.125, "c": 8.505}, "sites": [["Zn", "4e", 0, 0.25, 0.6229], ["Sc", "4a", 0, 0, 0], ["Cr", "4c", 0.25, 0.25, 0.25], ["O", "8h", 0, 0.0257, 0.2467], ["O", "8i", 0.2356, 0.25, 0.0149]], "relaxed_in": "r²SCAN+U (U = 1 eV on Cr)", "starting_structure": "a calculated one from the Alexandria database"}, "ground_state": {"method": "r²SCAN+U", "program": "dft", "energy_above_hull_meV_per_atom": 35, "magnetic_order": "antiferromagnetic"}, "notes_on_the_results": {"notes": ["In the calculated order, spins are opposed in all of the Cr–Cr pairs at 2.97 Å. The real crystal's pattern can be another.", "The easiest direction comes out as b. Spins along c cost 0.0076 meV per magnetic atom more, and along a, the hardest, 0.0670. The barrier between the first two is K = 0.0157 MJ/m³. K is less than semilocal functionals usually miss by in an insulator, so which direction is easier isn't settled.", "In meV per magnetic atom, the energy along c less that along b is made of +0.0107 from spin–orbit coupling in second variation and −0.0031 from the dipolar fields between the atoms (without a sample's shape). Half the change in each element's spin–orbit energy is Zn −0.0016, Sc −0.0001, Cr +0.0120, O +0.0004. That splits what two elements cause together equally between them, and would add up to the first part if second order were exact.", "Orbital moments are means over a site's atoms, projected on orthogonalised (Löwdin) atomic orbitals, in second variation, and positive where parallel to the atom's spin.", "The dipolar part is summed over the spin density of the run without spin–orbit coupling. It leaves out each atom's field on itself, taking an atom to be all the points that lie nearest to it. With touching spheres as the atoms, it would be −0.0015 meV per magnetic atom, in place of −0.0031.", "In its projected form, r²SCAN sees the spin density only along the direction that is being tested, so a tilt of the spins away from that direction has no exchange field. Symmetry lets the spins cant when they lie along some of these directions. The projected form leaves out the energy of that canting, which can exceed the whole anisotropy, and reverse its sign. Second variation in the multicollinear form, which includes canting but can also give an ion a false anisotropy, above all one of spin ½, would make the whole energy along c less that along b +0.0110 meV per magnetic atom, in place of +0.0076.", "The finest k-mesh has 256 points, with a smearing of 0.05 eV. The directions are compared by their free energies at that smearing. The PAW data and the cutoff, of 594 eV, are the defaults of the DFT code."]}, "run_times": {"this_property": ["r²SCAN single point (28 atoms, 32 k-points, spin-polarised): 76 s on 4 vCPUs (Intel Xeon).", "NumPy and SciPy, dipolar sum over the spin density: 41 s on 4 vCPUs (Intel Xeon).", "r²SCAN single point with force-theorem magnetic anisotropy, continued from the converged state, 3 runs (28 atoms, 32 k-points, spin-polarised): from 3.6 min to 14 min (256-point k-mesh for the non-self-consistent bands) on 4 vCPUs (Intel Xeon), summing to 26 min.", "Together these used 1.9 vCPU-hours."]}}